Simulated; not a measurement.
{"formula": "Sb2S3", "space_group": "Pnma", "property": "spontaneous polarisation and its reversal", "method": {"name": "the symmetry of the structure as r²SCAN+rVV10 relaxed it, within 0.03 Å", "program": "our DFT code", "known_error": "A shallow polar well can be lost in this method, as that of SbSI, a real ferroelectric, was in our tests."}, "notes": ["The values leave out spin–orbit coupling.", "The remaining notes are on the crystal's structure and ground state.", "The gap in r²SCAN+rVV10 is typically 20 to 30% too narrow, by our tests."], "caution": "The crystal's structure or ground state is in some doubt; see the notes after the results.", "values": {"spontaneous_polarisation_μC_per_cm2": 0}, "structure": {"cell": {"a": 11.479, "b": 3.842, "c": 11.214}, "sites": [["Sb", "4c", 0.0289, 0.25, 0.1732], ["Sb", "4c", 0.3526, 0.25, 0.965], ["S", "4c", 0.0496, 0.25, 0.6223], ["S", "4c", 0.2046, 0.25, 0.3091], ["S", "4c", 0.376, 0.25, 0.5608]], "relaxed_in": "r²SCAN+rVV10", "starting_structure": "a calculated one from the Materials Project"}, "ground_state": {"method": "r²SCAN+rVV10", "program": "our DFT code", "energy_above_hull_meV_per_atom": 0, "magnetic_order": "none"}, "notes_on_the_results": {"notes": ["The polar starting structure relaxes into one that isn't polar, and so has nothing to reverse.", "The remaining notes are on the crystal's structure and ground state.", "The crystal's relaxation began in space group Pmn2_1 with 20 atoms in the primitive cell, and ended within 0.03 Å of the higher symmetry of space group Pnma.", "Only estimates put some other structures of this formula higher, so one may still be lower. They rest partly on a stored DFT result in ABINIT's r²SCAN, shifted by a fit to the scale of our DFT code's r²SCAN+rVV10, and partly on a structure that a learned potential relaxed, and DFT didn't."]}}